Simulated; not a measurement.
{"formula": "K3Sc3PaS8", "space_group": "R-3m", "property": "effective masses", "method": {"name": "r²SCAN+rVV10 without spin–orbit coupling or phonons, as the bare bands' conductivity masses, averaged over each edge's carriers at 300 K", "program": "The DFT code and BoltzTraP2 26.3.1", "known_error": "We have no test on magnets or on bands as narrow as its holes', whose masses depend strongly on the functional, and whose real carriers often hop as small polarons."}, "notes": ["A carrier's mass is the harmonic mean over directions.", "The distance to the next band is the least at one k-point, among the states within 0.1 eV of the edge.", "A density-of-states mass is that of one band with both spins which would hold as many carriers.", "The moments are held in their order, which a real crystal may have lost at 300 K. Another order, even of nearly the same energy, can halve or double a heavy mass.", "Values are capped at 50 mₑ. A heavier mass is only rough, and the interpolation's noise can make it far too light.", "In reality an actinide's 5f bands are much changed by spin–orbit coupling and by correlation, which are left out, so the figures for any edge that is made of them are only a rough guide.", "The remaining notes are on the crystal's structure and ground state.", "Few compounds of Pa have been made, so a missing competing phase is likelier than usual.", "A partly filled 5f shell has several states in r²SCAN, and a calculation can end in one that is up to 0.1 eV per atom above the lowest, with another gap and another ranking of the magnetic orders.", "r²SCAN puts the filled 5f levels of protactinium too high and the empty ones too low, so the real gap may be much wider than r²SCAN's.", "With spin–orbit coupling a gap in r²SCAN+rVV10 is usually too narrow, so it needn't be nearer the real one than the gap without.", "r²SCAN+rVV10 can choose the wrong magnetic order, or give one to a crystal that really has none."], "caution": "Some of these results are doubtful; see the notes after them.", "structure": {"cell": {"a": 7.677, "c": 21.94}, "sites": [["K", "9d", 0.5, 0, 0.5], ["Sc", "9e", 0.5, 0, 0], ["Pa", "3a", 0, 0, 0], ["S", "6c", 0, 0, 0.2694], ["S", "18h", 0.1603, 0.8397, 0.601]], "relaxed_in": "r²SCAN+rVV10", "starting_structure": "a calculated one from the Alexandria database"}, "values": {"electron_mass_mₑ": 0.99, "electron_masses_by_direction_mₑ": {"in the ab plane": 0.99, "along c": 0.98}, "electron_density_of_states_mass_mₑ": 0.6, "effective_density_of_conduction_states_at_300_K_per_cm3": 1.2e+19, "conduction_bottom_at": "Γ", "distance_to_the_next_conduction_band_of_its_spin_eV": 0.06, "distance_to_the_conduction_bottom_of_the_other_spin_eV": 0.08, "hole_mass_mₑ": 21, "hole_masses_by_direction_mₑ": {"in the ab plane": 14, "along c": "over 50"}, "hole_density_of_states_mass_mₑ": 7.5, "effective_density_of_valence_states_at_300_K_per_cm3": 5.2e+20, "valence_top_at": "Γ", "distance_to_the_next_valence_band_of_its_spin_eV": 2.22, "distance_to_the_valence_top_of_the_other_spin_eV": 2.15}, "ground_state": {"method": "r²SCAN+rVV10", "program": "dft", "energy_above_hull_meV_per_atom": 21, "magnetic_order": "ferromagnetic", "kind_of_order_is_decided_in_this_method": false}, "notes_on_the_results": {"notes": ["Spin–orbit coupling, which is left out, takes much of r²SCAN+rVV10's gap, so the real masses may be far from these, and even several times lighter.", "Holes, whose edge lies at Γ: 14.4 mₑ in the ab plane and 150 along c, with a harmonic mean of 20.6. Their density-of-states mass, that of one band with both spins which would hold as many carriers as all their valleys do, is 7.52 mₑ. At the edge's own wavevector, the next band of its spin lies 2.22 eV lower. Among the states within 0.1 eV of the edge, that vertical distance is no smaller. The other spin's edge lies about 2.15 eV lower.", "The gap of these bands, 0.14 eV, is well under HSE06's, 1.43, so their edges may be other states than the real ones, or have other shapes.", "The remaining notes are on the crystal's structure and ground state.", "The ground state's moments on protactinium are the spins alone, without the orbital moments that spin–orbit coupling brings. The real moments on protactinium, and their order, may be quite different, or they may vanish.", "The magnetic order is undecided, since the lowest states are too close to rank with confidence. The spins lie 7.7 Å or more apart and hardly couple, so they would be paramagnetic at all but the lowest temperatures.", "The gap depends on the order: in r²SCAN+rVV10 and on the same k-points, another state, with opposed spins and no net moment, has a gap that is 0.07 eV wider."]}, "run_times": {"this_property": ["r²SCAN+rVV10 single point with band energies, 5 runs (15 atoms, 128 k-points, spin-polarised): from 10 s (bands at 27 k-points) to 86 s (bands at 320 k-points) on 16 vCPUs (Intel Xeon), summing to 3.2 min.", "BoltzTraP2, band interpolation and Boltzmann transport (15 atoms, 7 bands, 124 irreducible k-points): 4 s on 4 vCPUs (AMD EPYC).", "Together these used 52 vCPU-minutes."]}}